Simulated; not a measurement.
{"formula": "YAgCr2O8", "space_group": "I-4", "property": "band gap", "method": {"name": "HSE06, without phonons or spin–orbit coupling, but for the values that name the coupling", "program": "dft", "known_error": "We have no test on chromates, and in our tests on 35 oxides of other early transition metals with wide gaps, HSE06 lay 1.0 eV above the measured edge of absorption on average."}, "notes": ["The chromate ion also absorbs light below this gap, by an excitation within the ion, so the gap is no edge of absorption.", "HSE06's band edges were sought on its k-mesh, at points where the ground state's bands lie at or near their edges, and where its own levels pointed to a narrower gap. So a place that symmetry doesn't fix is usually taken from those bands, and is only rough.", "Coordinates of k are in the reciprocal axes of the conventional cell."], "structure": {"cell": {"a": 5.024, "c": 11.407}, "sites": [["Ag", "2a", 0, 0, 0], ["Y", "2c", 0, 0.5, 0.25], ["Cr", "2b", 0, 0, 0.5], ["Cr", "2d", 0, 0.5, 0.75], ["O", "8g", 0.12, 0.2427, 0.4178], ["O", "8g", 0.1363, 0.7453, 0.8254]], "relaxed_in": "r²SCAN", "starting_structure": "a calculated one, made by putting other elements into a structure from the Materials Project or the Crystallography Open Database and relaxing it with the learned potential PET-OMat"}, "values": {"band_gap_eV": 2.47, "gap_type": "indirect", "valence_top_at": "zone-boundary point k = (0.5, 0, 0.5)", "conduction_bottom_at": "near k = (0, 0, 0.22)", "least_direct_gap_eV": 2.67, "least_direct_gap_at": "near k = (0, 0, 0.5)", "band_gap_with_spin_orbit_eV": 2.39}, "ground_state": {"method": "r²SCAN", "program": "dft", "energy_above_hull_meV_per_atom": 7, "band_gap_eV": 1.44, "magnetic_order": "none"}, "notes_on_the_results": {"notes": ["The gap with spin–orbit coupling is HSE06's, less the 0.08 eV that the coupling takes from the gap in r²SCAN on this structure."]}, "run_times": {"this_property": ["HSE06 single point with band energies (12 atoms, 128 k-points, bands at 2 k-points): 42 s on 16 vCPUs (AMD EPYC).", "r²SCAN+SOC single point with band energies (12 atoms, 75 k-points, with a search for the band edges over many further k-points): 21 s on 16 vCPUs (AMD EPYC).", "Together these used 17 vCPU-minutes.", "Of these, the runs added for a study of the band edges with spin–orbit coupling (methods run: r²SCAN+SOC) used 5.6 vCPU-minutes.", "A calculation may also rest on runs that weren't added for it."]}}